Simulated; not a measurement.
{"material": "amorphous SiO₂/largely crystalline HfO₂ with an oxide layer of 75% Ba and 25% Ti", "family": "dipole layers between amorphous silica and largely crystalline hafnia", "design": {"dopant": "Ba", "codopant": "Ti", "share": 25}, "added_cations_1e14_per_cm2": {"Ba": 5.44, "Ti": 1.81}, "method": "Learned potentials made this structure. NEP89 quenched the two films, and PET-MAD relaxed them, and then, with every mass set to 25 u, melted the middle of the stack at 5000 K, held it at 3200 K for 4.5 ps, cooled it to 1400 K in 9 ps and then to 100 K, and relaxed it. r²SCAN at 500 eV (PAW, Γ point, dipole correction) then relaxed it for up to 12 steps, towards 0.12 eV/Å. Atoms tagged 0 stayed where the potentials put them, and those tagged 2 moved as one body. The undoped stacks' and crystalline oxides' values were calculated beforehand in the DFT code, with the same PAW files. A threshold shift is the vacuum step of a blank, which is the same stack with a layer of HfO₂, less this stack's.", "check_against_measurements": "This method missed its check: for six elements, differences between mean shifts were 0.32 V off, where 0.25 was allowed and predicting no change gives 0.44. That supports a large change's direction, and not its size. The other quantities are unchecked. No measured shift was compared for Ba. Measured with Ti alone, in other stacks: about +0.25 V for 1 nm of its oxide (Maeng et al., Applied Physics Letters 96, 082905, 2010).", "limits": "There is no silicon channel, gate metal or fixed charge, and the layer was put at the interface by hand. The potentials have no explicit long-range electrostatics. PET-MAD's energies favour large dipoles more than r²SCAN's do, so it probably exaggerates differences between layers. The slab's free faces can set its gap. The melt's height is fixed by an assumed volume for each oxide, which the added thickness mostly repeats.", "note": "This is one small glass. Its step scatters from glass to glass by 0.6 to 1.2 V, depending on the layer, so only the mean of many is a prediction. A state's shares are as the DFT code divides it among the atoms, and another division would give other shares.", "zero_of_the_shifts": "The blank only adds HfO₂ to HfO₂, which should shift nothing, yet its vacuum step lies 0.26 ± 0.05 V from that of the stack with no layer, for an unknown cause. So the zero of these shifts is unsure by about that much, and those from the blank were mostly more negative than the measured ones.", "threshold_shift_of_all_cells_V": {"mean": -1.033, "standard_error": 0.081, "cells": 127, "mean_from_the_stack_with_no_layer": -0.768}, "r2SCAN": {"vacuum_step_hafnia_less_silica_eV": 2.399, "slab_gap_eV": 0.998, "highest_filled_state_shares": {"O": 0.96, "Si": 0.0, "Hf": 0.04, "Ba": 0.0, "Ti": 0.0}, "lowest_empty_state_shares": {"O": 0.55, "Si": 0.45, "Hf": 0.0, "Ba": 0.0, "Ti": 0.0}, "threshold_shift_V": -4.007, "largest_force_left_eV_per_angstrom": 0.061, "dopants": {"Ba": {"effective_coordination_number": 5.76, "oxygen_bond_angstrom": 2.686, "share_of_its_oxygens_on_Si": 0.54, "share_of_its_oxygens_on_Hf": 0.5}, "Ti": {"effective_coordination_number": 4.31, "oxygen_bond_angstrom": 1.879, "share_of_its_oxygens_on_Si": 0.3, "share_of_its_oxygens_on_Hf": 0.6}}, "Si_O_Si_bridges": 42, "oxygens_on_one_Si": 11, "O_O_bonds": 0}, "structure_from_the_learned_potentials": {"cell_angstrom": [10.5, 10.5, 29.0], "elements": "O O O Si O Si O Si O O O Si Si O Si O Si O O Si O O O Si Si O O O Si Si O Si O Si O Si O Si O Si O O Si O Si O O O O Si O O O O O O O O O O Si O Si O Si O O O O O Si O Hf Hf O Hf O O O O O O Hf O Hf Hf O Hf O Hf O O O O O Hf Hf Hf O O Hf O Hf O O O O Hf Hf O O O Hf O O O Hf O O Hf O O O Hf O O O O O O Hf O Hf O O O Hf O O Hf O O Hf O O O Ba O O O Ti Ba Ba Ba Ba O O O Ba O O Ti", "tags": "111010011010001111101001000000111001010101100100101101010011110010001110222112122122121111221112111212121121212122121122212221212111212212121221111111111111111111", "positions_angstrom": [[2.768, 5.711, 9.753], [3.67, 2.132, 11.837], [4.332, 0.801, 9.628], [3.048, 6.274, 8.275], [5.736, 5.719, 9.75], [3.704, 4.766, 5.81], [3.866, 1.414, 7.32], [4.878, 9.118, 12.622], [1.591, 2.78, 13.466], [5.513, 8.206, 5.195], [5.269, 4.867, 16.267], [8.765, 9.824, 6.128], [5.03, 0.634, 8.137], [2.208, 0.648, 5.371], [3.057, 3.19, 13.011], [8.137, 7.744, 11.993], [5.662, 7.088, 8.871], [1.978, 7.002, 11.878], [8.414, 1.55, 9.669], [8.962, 6.721, 6.319], [8.799, 3.354, 15.51], [8.94, 5.704, 7.599], [10.147, 10.12, 5.284], [2.279, 5.544, 11.264], [7.987, 1.631, 8.115], [7.657, 6.452, 5.348], [0.04, 3.918, 8.756], [5.44, 9.821, 7.246], [5.764, 9.775, 5.639], [8.961, 4.293, 8.395], [4.676, 9.872, 14.006], [6.74, 8.2, 11.456], [10.302, 10.389, 9.732], [3.611, 1.467, 5.72], [2.461, 5.691, 5.207], [7.708, 2.478, 16.381], [8.666, 0.412, 7.318], [9.539, 1.053, 10.717], [1.766, 6.825, 7.454], [0.892, 9.618, 8.944], [6.324, 6.992, 7.393], [7.924, 4.339, 9.635], [3.932, 2.3, 10.227], [6.371, 1.542, 8.187], [6.106, 6.777, 5.787], [6.806, 4.14, 11.926], [8.414, 3.063, 7.465], [5.112, 5.533, 5.384], [0.902, 9.405, 12.204], [1.471, 6.856, 5.845], [6.41, 8.152, 9.838], [1.839, 8.688, 9.78], [4.819, 0.511, 5.043], [0.934, 4.633, 11.066], [8.879, 8.308, 6.724], [5.222, 3.256, 10.011], [3.632, 4.993, 7.43], [3.628, 3.132, 5.398], [3.179, 4.719, 12.324], [0.177, 2.223, 10.791], [2.01, 8.592, 11.473], [5.468, 7.588, 12.424], [1.202, 9.896, 5.79], [1.726, 8.403, 5.31], [6.426, 4.368, 10.4], [1.096, 9.805, 7.394], [4.09, 7.516, 8.474], [7.354, 10.024, 5.311], [8.967, 0.776, 12.15], [2.472, 2.871, 9.647], [0.953, 3.38, 9.985], [10.402, 6.494, 5.577], [4.131, 9.458, 23.523], [9.388, 9.453, 23.535], [5.278, 0.705, 23.957], [5.727, 4.731, 18.48], [2.104, 2.044, 18.605], [0.352, 2.453, 22.138], [3.698, 0.249, 16.444], [5.604, 5.957, 22.138], [5.274, 4.208, 23.952], [4.501, 8.576, 19.595], [4.127, 5.955, 23.522], [8.134, 2.453, 21.952], [8.243, 9.723, 17.166], [1.469, 0.705, 22.42], [7.242, 3.089, 17.85], [6.307, 9.353, 19.755], [6.229, 9.695, 17.741], [8.436, 6.016, 19.79], [0.355, 9.455, 22.139], [8.129, 5.957, 21.951], [0.833, 0.555, 20.305], [9.224, 4.057, 19.974], [6.606, 4.256, 20.222], [1.464, 7.704, 22.416], [0.566, 3.338, 15.93], [7.763, 2.507, 19.792], [6.646, 0.814, 20.31], [2.838, 0.71, 23.895], [2.011, 0.369, 17.548], [0.031, 7.7, 23.95], [2.968, 7.47, 19.241], [5.274, 7.706, 23.953], [7.275, 5.944, 18.116], [4.768, 7.862, 16.017], [8.092, 0.706, 23.913], [0.535, 7.82, 17.169], [4.129, 2.455, 23.524], [2.315, 8.8, 17.894], [2.877, 5.952, 21.933], [1.005, 1.276, 16.071], [1.465, 4.203, 22.417], [2.883, 9.466, 21.935], [9.273, 1.553, 19.098], [5.609, 9.458, 22.143], [0.381, 2.56, 19.704], [7.01, 7.551, 20.361], [2.834, 4.206, 23.891], [9.386, 2.451, 23.534], [0.349, 5.952, 22.134], [9.116, 8.069, 16.388], [8.089, 7.706, 23.908], [6.719, 4.206, 22.434], [0.031, 4.202, 23.952], [0.418, 4.972, 14.833], [2.882, 2.453, 21.934], [8.334, 9.497, 19.171], [2.835, 7.707, 23.885], [0.06, 9.749, 17.914], [10.227, 9.35, 19.932], [2.627, 3.792, 16.248], [9.383, 5.951, 23.533], [1.158, 8.255, 15.369], [8.088, 4.204, 23.908], [8.138, 9.463, 21.952], [2.478, 4.228, 18.376], [0.035, 0.702, 23.955], [0.439, 3.74, 17.828], [6.724, 0.706, 22.437], [9.774, 7.288, 19.121], [5.608, 2.455, 22.144], [6.719, 7.706, 22.434], [4.413, 3.19, 17.982], [7.01, 9.36, 15.387], [1.603, 4.151, 20.207], [6.364, 1.728, 13.068], [6.243, 2.327, 15.623], [3.476, 9.2, 11.786], [4.002, 5.615, 18.992], [5.226, 9.519, 16.047], [2.792, 6.262, 15.072], [9.4, 9.076, 13.78], [2.209, 0.221, 14.114], [7.07, 6.623, 15.602], [1.365, 7.998, 20.312], [8.416, 1.032, 16.454], [4.161, 3.044, 14.167], [9.522, 4.153, 12.954], [1.826, 6.239, 17.739], [6.183, 9.775, 11.826], [4.551, 3.259, 16.11]]}, "structure_after_r2SCAN": {"cell_angstrom": [10.5, 10.5, 29.0], "elements": "O O O Si O Si O Si O O O Si Si O Si O Si O O Si O O O Si Si O O O Si Si O Si O Si O Si O Si O Si O O Si O Si O O O O Si O O O O O O O O O O Si O Si O Si O O O O O Si O Hf Hf O Hf O O O O O O Hf O Hf Hf O Hf O Hf O O O O O Hf Hf Hf O O Hf O Hf O O O O Hf Hf O O O Hf O O O Hf O O Hf O O O Hf O O O O O O Hf O Hf O O O Hf O O Hf O O Hf O O O Ba O O O Ti Ba Ba Ba Ba O O O Ba O O Ti", "tags": "111010011010001111101001000000111001010101100100101101010011110010001110222112122122121111221112111212121121212122121122212221212111212212121221111111111111111111", "positions_angstrom": [[2.679, 5.756, 9.726], [3.555, 2.22, 11.765], [4.316, 0.804, 9.611], [3.048, 6.274, 8.275], [5.645, 5.662, 9.657], [3.704, 4.766, 5.81], [3.866, 1.414, 7.32], [4.956, 9.244, 12.504], [1.656, 3.059, 13.474], [5.513, 8.206, 5.195], [5.367, 5.419, 15.914], [8.765, 9.824, 6.128], [5.03, 0.634, 8.137], [2.208, 0.648, 5.371], [3.121, 3.363, 12.948], [8.196, 7.626, 11.964], [5.651, 7.065, 8.87], [1.839, 7.069, 11.798], [8.463, 1.604, 9.644], [8.962, 6.721, 6.319], [8.915, 3.996, 15.178], [8.94, 5.704, 7.599], [10.147, 10.12, 5.284], [2.204, 5.591, 11.249], [7.987, 1.631, 8.115], [7.657, 6.452, 5.348], [0.04, 3.918, 8.756], [5.44, 9.821, 7.246], [5.764, 9.775, 5.639], [8.961, 4.293, 8.395], [4.671, 10.175, 13.742], [6.808, 8.177, 11.463], [10.158, 10.243, 9.67], [3.611, 1.467, 5.72], [2.461, 5.691, 5.207], [7.87, 3.122, 16.096], [8.666, 0.412, 7.318], [9.587, 1.023, 10.656], [1.766, 6.825, 7.454], [0.862, 9.609, 8.939], [6.324, 6.992, 7.393], [7.898, 4.385, 9.606], [3.917, 2.326, 10.192], [6.371, 1.542, 8.187], [6.106, 6.777, 5.787], [6.756, 4.258, 11.888], [8.414, 3.063, 7.465], [5.112, 5.533, 5.384], [1.054, 9.617, 12.037], [1.471, 6.856, 5.845], [6.466, 8.048, 9.847], [1.863, 8.688, 9.696], [4.819, 0.511, 5.043], [0.927, 4.579, 11.06], [8.879, 8.308, 6.724], [5.247, 3.219, 9.966], [3.632, 4.993, 7.43], [3.628, 3.132, 5.398], [3.256, 4.861, 12.213], [0.35, 2.045, 10.617], [2.074, 8.644, 11.386], [5.579, 7.696, 12.534], [1.202, 9.896, 5.79], [1.726, 8.403, 5.31], [6.386, 4.371, 10.363], [1.096, 9.805, 7.394], [4.09, 7.516, 8.474], [7.354, 10.024, 5.311], [9.009, 0.763, 12.076], [2.519, 2.939, 9.516], [0.995, 3.354, 9.955], [10.402, 6.494, 5.577], [4.245, 10.132, 23.173], [9.502, 10.128, 23.186], [5.391, 1.379, 23.607], [5.828, 5.347, 18.154], [2.257, 2.724, 18.325], [0.465, 3.127, 21.789], [3.799, 0.781, 16.247], [5.717, 6.631, 21.788], [5.388, 4.882, 23.603], [4.593, 9.216, 19.24], [4.241, 6.629, 23.173], [8.247, 3.128, 21.602], [8.364, 10.377, 16.88], [1.582, 1.379, 22.071], [7.406, 3.755, 17.539], [6.4, 10.012, 19.46], [6.355, 10.353, 17.445], [8.508, 6.65, 19.469], [0.468, 10.129, 21.79], [8.243, 6.631, 21.602], [1.0, 1.184, 19.889], [9.334, 4.713, 19.605], [6.72, 4.927, 19.884], [1.577, 8.378, 22.067], [0.736, 3.853, 15.506], [7.874, 3.153, 19.484], [6.743, 1.481, 19.964], [2.951, 1.384, 23.546], [2.092, 0.968, 17.427], [0.144, 8.374, 23.601], [3.084, 8.075, 18.95], [5.387, 8.38, 23.604], [7.346, 6.583, 17.78], [4.879, 8.424, 15.894], [8.206, 1.38, 23.564], [0.603, 8.39, 16.978], [4.242, 3.129, 23.175], [2.4, 9.355, 17.575], [2.99, 6.626, 21.584], [1.148, 1.799, 15.914], [1.579, 4.877, 22.068], [2.996, 10.14, 21.586], [9.375, 2.158, 18.835], [5.722, 10.132, 21.794], [0.475, 3.237, 19.349], [7.108, 8.21, 20.01], [2.948, 4.881, 23.542], [9.499, 3.125, 23.185], [0.462, 6.626, 21.785], [9.167, 8.682, 16.138], [8.202, 8.38, 23.559], [6.833, 4.88, 22.084], [0.144, 4.876, 23.603], [0.589, 5.49, 14.38], [2.995, 3.127, 21.585], [8.418, 10.145, 18.854], [2.948, 8.381, 23.536], [0.157, 10.352, 17.636], [10.296, 10.018, 19.665], [2.769, 4.375, 15.899], [9.497, 6.626, 23.184], [1.178, 8.72, 15.096], [8.201, 4.879, 23.558], [8.251, 10.137, 21.603], [2.578, 4.837, 18.044], [0.149, 1.376, 23.606], [0.567, 4.302, 17.422], [6.837, 1.381, 22.088], [9.844, 7.91, 18.78], [5.722, 3.13, 21.795], [6.832, 8.38, 22.085], [4.562, 3.767, 17.686], [7.052, 10.073, 15.058], [1.69, 4.837, 19.843], [6.557, 1.741, 13.148], [6.399, 2.9, 15.392], [3.611, 9.064, 11.595], [4.108, 6.237, 18.62], [5.294, 10.102, 15.881], [2.91, 6.811, 14.863], [9.55, 9.233, 13.631], [2.224, 0.502, 14.042], [7.09, 7.231, 15.37], [1.439, 8.667, 19.956], [8.595, 1.681, 16.149], [4.294, 3.163, 13.996], [9.241, 5.07, 12.789], [1.896, 6.816, 17.42], [6.306, 9.776, 11.68], [4.681, 3.781, 15.847]]}, "run_times": ["melt and quench of 2 cells with the learned potential PET-MAD, 64 runs (162 atoms): 2,388 to 5,431 s each on 4 vCPUs (AMD EPYC, Intel Xeon).", "r²SCAN relaxation, 127 runs (162 atoms): 102 to 823 s each on 16 vCPUs (AMD EPYC, Intel Xeon).", "HSE06 single point, 4 runs (162 atoms): 502 to 1,070 s each on 16 vCPUs (AMD EPYC, Intel Xeon)."]}